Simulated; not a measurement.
{"material": "amorphous Zr₆₉B₃₁", "family": "amorphous metals", "design": {"base": "Zr", "second": "B", "second_percent": 31, "third": null, "third_percent": 0, "fourth": null, "fourth_percent": 0}, "nominal_atomic_percent": {"B": 31.0, "Zr": 69.0}, "method": "One cell of this glass, which learned potentials quenched from the melt and DFT then relaxed. One cell's values scatter about the glass's. So fast a quench leaves more disorder than a real glass has, and the composition may really crystallise or unmix. VASP then calculated the cells in r²SCAN at one k-point, without spin. A cell counts as relaxed if no force is over 0.15 eV/Å. For the moduli, our DFT code relaxed the atoms of this cell further, to a tolerance of 0.01 eV/Å, in r²SCAN at one k-point, at VASP's volume and with spin treated as in VASP. Atoms moved by up to 0.37 Å, so the moduli are of a slightly different structure from the other values'. Our DFT code then relaxed the atoms again under each of six strains, at ±1%. A cell gives no moduli if an atom then moves by over 0.15 Å. One k-point is coarse for a metal, so a finer mesh could move the moduli either way. The moduli are Voigt's averages, an upper bound. Neighbours are counted within the mean of their solid-angle shells (but within 0.4 Å of the sum of their covalent radii for a pair of B or P with B, Si, P or Ge), and their means are over the atoms. The mean bond length averages each kind of bond's median. The formation energy is from the elements' crystals and molecules, whose runs had their own cutoff and k-meshes, with no correction.", "check_against_measurements": {"summary": "Against measurements on amorphous metals, this method's mean error, and its root-mean-square error in a change, were: density 3% high and 9% (31 cases); Young's modulus 9% low and 17% (58 cases, and 2 with no value). Over amorphous materials of all sorts, they were 1% high and 2% for 50 bond lengths, and 1% high and 13% for 53 coordination numbers. No formation energy or thermal conductivity was compared. Magnetisations were compared almost only for alloys rich in Fe, Co and Ni. The spins start parallel, so a dilute alloy can keep a moment here and really be no ferromagnet, as Co₄₅Y₅₅ did, with 0.12 T. Moduli for which DFT relaxed the atoms under strain, as here, weren't compared with measurements. In those that were, a learned potential proposed how the atoms shift, which relaxes them less fully, and so gives stiffer values. So this record's method is probably further below measured moduli, on average, than that comparison shows.", "properties": {"density": {"bar": "missed, with an error in a change of 9%, against a bar of 5.5% and 80% for predicting no change", "least_change_taken_as_resolved": "10%"}, "Young's modulus": {"bar": "unchecked", "least_change_taken_as_resolved": "22%"}}}, "atoms_in_the_cell": {"B": 32, "Zr": 71}, "density_g_per_cm3": 6.193, "youngs_modulus_gpa": 82.114, "mean_coordination": 11.456, "mean_bond_length_angstrom": 2.927, "formation_energy_ev_per_atom": -0.219, "bulk_modulus_gpa": 108.687, "shear_modulus_gpa": 29.88, "failures": [], "structure_from_the_learned_potential": {"cubic_cell_side_angstrom": 12.251, "positions_angstrom": {"B": [[11.356, 2.653, 9.653], [3.858, 2.604, 7.954], [4.44, 1.028, 7.459], [7.016, 6.367, 6.638], [3.656, 7.401, 3.146], [1.345, 4.348, 2.304], [0.711, 9.195, 5.357], [3.793, 11.669, 7.676], [8.801, 11.443, 10.835], [1.697, 0.978, 0.797], [10.437, 11.355, 3.158], [9.826, 0.22, 11.823], [12.173, 4.02, 3.217], [5.512, 1.983, 10.873], [7.127, 8.768, 2.365], [11.93, 8.015, 6.201], [3.474, 4.924, 5.824], [11.584, 10.333, 2.448], [2.156, 12.043, 1.985], [5.888, 5.437, 11.87], [4.339, 5.23, 0.433], [3.02, 3.783, 7.009], [3.567, 11.01, 1.604], [6.136, 8.817, 9.7], [0.651, 5.583, 3.232], [9.359, 3.827, 5.043], [7.387, 10.701, 11.527], [4.125, 2.263, 2.836], [7.726, 0.369, 7.441], [12.213, 7.078, 2.748], [12.19, 3.583, 10.915], [1.23, 8.474, 6.925]], "Zr": [[6.232, 11.047, 1.555], [8.522, 4.693, 7.242], [4.114, 8.701, 1.081], [6.524, 11.434, 9.199], [12.115, 5.845, 7.359], [11.222, 10.81, 10.514], [11.618, 10.262, 7.069], [1.254, 3.998, 5.296], [8.899, 0.787, 2.231], [12.033, 0.755, 8.08], [2.123, 6.531, 1.36], [9.315, 10.34, 0.881], [10.042, 7.464, 11.191], [6.812, 4.612, 4.661], [4.355, 6.995, 10.802], [0.457, 11.64, 4.385], [1.424, 3.407, 8.858], [6.302, 2.116, 8.394], [4.056, 1.031, 0.723], [1.699, 2.054, 2.947], [4.081, 9.243, 8.517], [0.548, 1.182, 10.906], [6.271, 1.445, 3.256], [11.562, 5.16, 1.107], [5.263, 4.86, 7.584], [8.641, 9.325, 9.672], [4.318, 3.953, 10.378], [7.461, 3.654, 10.39], [1.688, 7.085, 4.78], [2.056, 8.518, 10.874], [5.165, 9.304, 3.867], [10.399, 4.851, 9.723], [7.81, 7.47, 4.606], [1.863, 11.006, 12.063], [10.909, 2.214, 3.914], [1.733, 9.542, 2.82], [8.043, 10.539, 3.874], [8.363, 5.374, 0.108], [12.092, 8.17, 8.957], [2.239, 1.067, 6.605], [9.566, 7.553, 7.132], [2.123, 3.497, 0.197], [3.628, 4.665, 3.115], [11.778, 0.087, 1.28], [1.683, 10.779, 8.786], [7.407, 0.899, 11.832], [2.667, 6.388, 7.846], [10.886, 8.954, 4.183], [10.16, 2.637, 11.997], [4.797, 6.831, 5.334], [3.723, 12.15, 3.803], [9.274, 7.365, 2.073], [11.961, 8.573, 0.778], [5.89, 6.444, 2.099], [9.322, 1.069, 9.201], [3.586, 0.875, 9.746], [6.997, 8.289, 12.108], [5.805, 11.857, 6.09], [7.964, 2.013, 5.659], [6.481, 8.679, 7.151], [10.808, 5.683, 4.52], [10.873, 3.118, 6.956], [4.465, 2.609, 5.414], [10.009, 0.008, 5.587], [5.925, 3.419, 0.966], [4.729, 10.417, 11.231], [2.905, 9.99, 5.92], [0.97, 5.858, 10.681], [7.086, 6.569, 9.449], [8.604, 10.458, 6.964], [8.871, 3.923, 2.602]]}}, "structure_relaxed_by_dft": {"cubic_cell_side_angstrom": 12.23, "positions_angstrom": {"B": [[11.367, 2.689, 9.594], [3.838, 2.611, 7.905], [4.402, 1.04, 7.388], [7.017, 6.414, 6.629], [3.652, 7.377, 3.151], [1.363, 4.3, 2.294], [0.754, 9.126, 5.294], [3.872, 11.647, 7.662], [8.773, 11.385, 10.875], [1.677, 0.999, 0.84], [10.399, 11.22, 3.083], [9.788, 0.225, 11.801], [12.164, 3.976, 3.193], [5.491, 2.005, 10.873], [7.245, 8.789, 2.379], [11.89, 7.926, 6.105], [3.427, 4.994, 5.753], [11.647, 10.345, 2.313], [2.225, 12.056, 2.017], [5.859, 5.441, 11.831], [4.268, 5.246, 0.421], [3.047, 3.832, 6.969], [3.606, 10.962, 1.681], [6.044, 8.766, 9.675], [0.654, 5.536, 3.197], [9.328, 3.865, 5.07], [7.338, 10.682, 11.565], [4.199, 2.246, 2.835], [7.738, 0.416, 7.481], [12.185, 7.046, 2.719], [12.188, 3.588, 10.867], [1.245, 8.308, 6.811]], "Zr": [[6.229, 10.961, 1.556], [8.482, 4.728, 7.238], [3.981, 8.602, 1.052], [6.499, 11.455, 9.185], [12.135, 5.815, 7.346], [11.153, 10.75, 10.513], [11.623, 10.175, 6.945], [1.259, 3.962, 5.27], [8.834, 0.744, 2.364], [11.919, 0.696, 8.066], [2.094, 6.486, 1.352], [9.271, 10.259, 0.926], [9.983, 7.435, 11.198], [6.839, 4.615, 4.601], [4.301, 7.003, 10.736], [0.459, 11.6, 4.366], [1.445, 3.398, 8.802], [6.294, 2.156, 8.364], [4.052, 1.011, 0.709], [1.745, 2.049, 2.976], [4.029, 9.279, 8.441], [0.535, 1.143, 10.878], [6.285, 1.327, 3.275], [11.541, 5.141, 1.067], [5.247, 4.849, 7.536], [8.535, 9.286, 9.729], [4.268, 3.965, 10.323], [7.371, 3.731, 10.4], [1.728, 6.994, 4.751], [1.987, 8.649, 10.807], [5.105, 9.307, 3.77], [10.354, 4.911, 9.708], [7.833, 7.45, 4.59], [1.781, 10.972, 12.166], [10.915, 2.285, 4.035], [1.805, 9.472, 2.857], [8.113, 10.424, 3.998], [8.292, 5.356, 0.14], [12.116, 8.193, 8.885], [2.18, 1.12, 6.562], [9.566, 7.532, 7.133], [2.081, 3.461, 0.168], [3.617, 4.665, 3.088], [11.631, 0.236, 1.289], [1.687, 10.936, 8.885], [7.353, 0.876, 11.84], [2.648, 6.38, 7.842], [10.969, 8.914, 4.05], [10.133, 2.644, 11.962], [4.879, 6.816, 5.257], [3.698, 12.142, 3.903], [9.314, 7.247, 2.085], [11.961, 8.525, 0.73], [5.886, 6.401, 2.053], [9.294, 1.126, 9.226], [3.62, 0.907, 9.724], [6.932, 8.24, 12.129], [5.858, 11.832, 6.097], [7.91, 2.069, 5.712], [6.506, 8.7, 7.139], [10.843, 5.689, 4.535], [10.836, 3.151, 7.018], [4.511, 2.658, 5.376], [9.927, 0.006, 5.512], [5.886, 3.41, 0.984], [4.76, 10.364, 11.217], [2.889, 9.986, 5.907], [1.015, 5.864, 10.64], [7.056, 6.548, 9.392], [8.679, 10.522, 7.187], [8.908, 3.914, 2.618]]}}, "run_times": ["tight r²SCAN relaxation in our DFT code, 6 runs (97 to 103 atoms): 19 to 41 s each on 16 vCPUs (AMD EPYC).", "r²SCAN relaxations in our DFT code at a strain of each sign, 21 runs (97 to 103 atoms): 39 to 112 s each on 16 vCPUs (AMD EPYC, Intel Xeon)."]}